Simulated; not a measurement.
{"formula": "La2O2(O2)", "space_group": "Amm2", "property": "relaxed structure and formation energy", "method": {"name": "r²SCAN", "program": "dft", "known_error": "On oxides and halides in our tests, it missed measured formation enthalpies by 0.07 eV per atom and volumes by 1% on average. Its competing phases and elements may have used any of our builds. Put on one zero, their energies agreed within 0.13 meV per atom in nine of ten, but about one magnetic run in fifty ended in another state."}, "notes": ["A learned potential took the relaxation's first steps, and DFT finished it. No distortion of lower symmetry was looked for, except any that an order of spins or orbitals brings, so the crystal may be unstable against one.", "The hull is built from a list of measured and predicted phases of these elements, in the same method. Most of those were relaxed by a learned potential and then loosely by DFT, which in a few left the potential's cell as it was.", "A label such as La1 counts that element's sites, in the structure's order.", "The formation energy is relative to double hcp La and O₂ molecules.", "The gap in r²SCAN is typically 20 to 30% too narrow, by our tests."], "structure": {"cell": {"a": 4.305, "b": 3.748, "c": 11.523}, "sites": [["La", "2a", 0, 0, 0], ["La", "2b", 0.5, 0, 0.2851], ["O", "2a", 0, 0, 0.3729], ["O", "2b", 0.5, 0, 0.9111], ["O", "4c", 0.1735, 0, 0.6491]], "relaxed_in": "r²SCAN", "before_relaxation": {"source": "a calculated one from the Alexandria database", "space_group": "Amm2", "cell": {"a": 4.321, "b": 3.758, "c": 11.621}, "sites": [["La", "2a", 0, 0, 0], ["La", "2b", 0.5, 0, 0.2868], ["O", "2a", 0, 0, 0.3739], ["O", "2b", 0.5, 0, 0.9107], ["O", "4c", 0.1748, 0, 0.6481]]}}, "values": {"formation_energy_eV_per_atom": -3.072, "energy_above_hull_meV_per_atom": 69, "cohesive_energy_eV_per_atom": 6.28, "band_gap_eV": 2.84, "gap_is_direct": false, "least_direct_gap_eV": 3.58, "density_g_per_cm3": 6.11, "volume_Å3_per_atom": 15.49, "magnetic_order": "none", "dimensions_of_bonding": 3, "is_polar": true, "nearest_neighbours_Å": {"O–O": 1.49, "La–O": 2.37}, "neighbours": {"La1": "8 O (4 at 2.38 and 4 at 2.65 Å)", "La2": "8 O (2 at 2.37, 2 at 2.38 and 4 at 2.82 Å)", "O1": "4 La at 2.38 Å", "O2": "4 La (2 at 2.37 and 2 at 2.38 Å)", "O3": "1 O at 1.49 Å and 4 La (2 at 2.65 and 2 at 2.82 Å)"}, "shortest_distances_of_other_pairs_Å": {"La–La": 3.75}, "lowest_mixture_of_other_formulas": [{"formula": "La2O3", "space_group": "P-3m1", "share_of_atoms": 0.833, "formation_energy_eV_per_atom": -3.683, "structure_is_from": "the Materials Project"}, {"formula": "O2", "space_group": "C2/m", "share_of_atoms": 0.167, "formation_energy_eV_per_atom": -0.028, "structure_is_from": "the Materials Project"}], "energy_above_that_mixture_meV_per_atom": 2}, "notes_on_the_results": {"notes": ["Through its 8 O, each La shares faces with 2 La, edges with 6 La, and corners with 6 La.", "The crystal lies 69 meV per atom above another structure of this formula, one built by analogy with a form of NdO₂, in space group C2/m. That structure has a formation energy of −3.141 eV per atom and 15.5 Å³ per atom, and is listed with 6 atoms in its primitive cell. On its own mesh of k-points, that structure's gap is 4.0 eV in r²SCAN.", "No moments survive from a start with parallel spins.", "The band gap is indirect, from Γ to the zone-boundary point k = (0.5, 0, 0). The least direct gap lies at the zone-boundary point k = (0.5, 0, 0). Here k is in the reciprocal axes of the conventional cell."]}, "run_times": {"relaxation_and_ground_state": ["The learned potential PET-MAD, first guess at the structure, which DFT may not use (6 atoms): 13 s on 4 vCPUs (Intel Xeon).", "r²SCAN single point, 2 runs (6 atoms): 7 s (120 k-points, spin-polarised) and 12 s (400 k-points) on 4 vCPUs (AMD EPYC).", "r²SCAN relaxation (6 atoms, 120 k-points, 6 steps): 9 s on 4 vCPUs (AMD EPYC).", "r²SCAN single point with band energies, 2 runs (6 atoms, 120 k-points): 6 s (bands at 22 k-points) and 11 s (bands at 120 k-points) on 4 vCPUs (AMD EPYC).", "Together these used 3.9 vCPU-minutes."]}}